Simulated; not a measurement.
{"what": "Modifying a surface, as before an etch: O replaced by 2 Br, on bare amorphous InGaZnO₄", "coverage": "2 exchanges in the cell, which is 1.7 per nm²", "series": "The coverage changes, through 1, 2, 4 and 7 in the cell.", "method": "Plane-wave PAW DFT in our DFT code, with a smooth cutoff centred on 570 eV, a Γ-centred 2×2 mesh, a dipole correction, and Gaussian smearing of 0.02 eV, extrapolated to zero. Slabs and gases were relaxed in r²SCAN+rVV10. RPBE, rev-vdW-DF2 and HSE06 are single points on the r²SCAN+rVV10 structures and lattice, and of those only rev-vdW-DF2 has dispersion. The cell keeps the untreated lattice, so a modified layer can be strained. Energies have no zero-point, thermal or spin–orbit terms, and none is a barrier. Each slab's energy had a search for lower electronic states, spin-polarised ones included (a lighter one in HSE06). Each gas is the lowest of a few shapes, in each functional's own lowest spin, which needn't be the measured ground state.", "starting_surface": "Ga₁₂In₁₂Zn₁₂H₆O₅₁, over 116.4 Å². The slab was cut from a glass that the learned potential PET-MAD-S 1.6 quenched from the melt, and that r²SCAN+rVV10 relaxed to zero stress. Its lower part is held, and carries three split water molecules. That potential placed the water, and annealed the slab, and r²SCAN+rVV10 then chose among several forms. This is one patch of 1.2 nm² of one glass, whose sites differ from each other and from other patches'.", "search": "Basin hopping with short anneals, on the learned potentials PET-MAD-XS and PET-MAD-S (1.6), which have no spin, tried 4,819 structures, with the added atoms on the surface, in its bonds and beneath it. From the lowest, 200 more were tried on another learned potential. The lowest structures with other added elements were also tried here, first on a learned potential. The surface's own atoms could move, but none was added or lost beyond the exchange, which fixes only the net composition. A structure didn't count if a molecule had come off, if two like added atoms had bonded, if one lay among the held atoms, or if it stood over 6 Å above the starting top. DFT calculated 20 of them and relaxed 17, with PET-MAD-S choosing the optimiser's steps. The lowest in this cell needn't be the real surface's form, nor one that it can reach.", "known_errors": "This surface's values haven't been checked against measurements. On elemental metals, r²SCAN+rVV10 overbound 14 measured adatoms by a mean 12% of their bonds (0.41 eV), and RPBE erred by 5%. Against nine measured enthalpies of reactions among main-group gases, the bare electronic energies were off by a mean 2% (0.16 eV) in r²SCAN+rVV10, 8% in RPBE, 5% in rev-vdW-DF2 and 2% in HSE06. Against four of tungsten's fluorides, which also lack spin–orbit coupling, r²SCAN+rVV10 overbound by a mean 7% (0.9 eV). Removal energies haven't been checked against measurements, and aren't etch rates. They can jump by several eV between coverages, with how well the hole heals. Of about 1,600 whose remaining atoms another calculation also reached, a fifth were over 10% lower with the rest in its lowest known form. RPBE's removal energies can be far below the others'. In one test each on Si, TiN and HfO₂, relaxing the slabs in RPBE at its own volume raised them by 1, 5 and 19% (up to 0.65 eV), which closed under a fifth of that difference. A second search, twice as hard and from another seed, ended over 0.05 eV a cell above or below the first in 3 of 78 plain overlayers, and in 33 of 76 rebuilt layers. Those 33 differed by a median 3% of the mean reaction energy (0.04 eV), and four by over 10%. On the same structures and one k-point, VASP differed from our DFT code by a mean 0.7% in both 173 reaction energies (0.01 eV) and 100 removal energies (0.03 eV).", "lowest_structure_in_r²SCAN+rVV10": "The added atoms lie on the surface, and break none of its back bonds.", "reaction_energies_eV (negative is downhill)": [{"reaction": "O(surface) + 2 HBr(g) → 2 Br(surface) + H₂O(g)", "mean_from_the_starting_surface": {"r²SCAN+rVV10": -3.2, "RPBE": -2.35, "rev-vdW-DF2": -2.86, "HSE06": -2.92}, "methods_on_its_sign": "they agree", "mean_from_1_to_2_in_the_cell": {"r²SCAN+rVV10": -2.95, "RPBE": -2.13, "rev-vdW-DF2": -2.66, "HSE06": -2.67}}, {"reaction": "O(surface) + Br₂(g) → 2 Br(surface) + 1/2 O₂(g)", "mean_from_the_starting_surface": {"r²SCAN+rVV10": -1.76, "RPBE": -0.94, "rev-vdW-DF2": -1.32, "HSE06": -1.39}, "methods_on_its_sign": "they agree"}], "taking_off_an_atom": {"about": "The energy to take one atom of the surface into the gas, alone or with ligands from within 5 Å. PET-MAD-S ranked up to 12 unlike atoms that have enough within that reach, mostly with only their own and the nearest others, and DFT relaxed what the easiest of those left behind. That had no further search, so each value is an upper bound on its reaction's energy in this cell. A lone atom was taken from a modified site. Bonds and moves are net changes, since a like atom can drop into the hole. Only these products were tried.", "from_this_surface": [{"leaves_as": "GaBr₃(g)", "its_unpaired_electrons_in_r²SCAN+rVV10": 0, "energy_eV": {"r²SCAN+rVV10": 5.3, "RPBE": 3.68, "rev-vdW-DF2": 4.67, "HSE06": 4.87}, "methods_on_the_sign": "they agree", "bonds_cut": {"Zn–Br": 2, "Ga–O": 3, "Ga–Br": 1}, "net_bonds_gained_by_the_rest": {"In–O": 2, "Zn–O": 1, "Zn–Br": -1}, "its_ligands": "It had 1 of its 3 ligands, and took 2 from other atoms.", "atoms_tried": 2, "largest_move_of_the_rest_Å": 2.28}, {"leaves_as": "ZnBr₂(g)", "its_unpaired_electrons_in_r²SCAN+rVV10": 0, "energy_eV": {"r²SCAN+rVV10": 3.32, "RPBE": 1.42, "rev-vdW-DF2": 2.69, "HSE06": 2.47}, "methods_on_the_sign": "they agree", "bonds_cut": {"Zn–O": 2, "Zn–Br": 2, "Ga–Br": 1}, "net_bonds_gained_by_the_rest": {"Ga–Br": 1}, "its_ligands": "It had 2 of its 2 ligands, but by the net change it left 1 of those behind, and took 1 from other atoms.", "atoms_tried": 4, "largest_move_of_the_rest_Å": 2.04}]}, "the_modified_layer": {"about": "All in r²SCAN+rVV10, as means over each group. For the surface's own atoms, two numbers are the values before and after the modification. Bonds are judged by distance. A back bond joins two of the starting surface's atoms, other than H and terminal groups, and counts as broken once it's 25% longer or another atom has gone into it. ICOHP (more negative for a stronger covalent bond, and not a bond energy) and the bond order ICOBI come from our DFT code's own, still provisional projection, and compare only between bonds of the same elements. Bader's charges are left out where their basins are in doubt. Löwdin's depend on the projection, and show only trends.", "added_atoms": [{"atoms": "2 Br, bonded to 1 Ga", "height_over_those_Å": 1.72, "Bader_charge_e": -0.51, "Löwdin_charge_e": -0.17, "Br–Ga": {"length_Å": 2.269, "ICOHP_eV": -7.05, "ICOBI": 0.99}}, {"atoms": "1 Br, bonded to 2 Zn", "height_over_those_Å": 1.83, "Bader_charge_e": -0.5, "Löwdin_charge_e": -0.48, "Br–Zn": {"length_Å": 2.405, "ICOHP_eV": -1.9, "ICOBI": 0.31}}, {"atoms": "1 Br, bonded to 3 Zn", "height_over_those_Å": 1.16, "Bader_charge_e": -0.53, "Löwdin_charge_e": -0.48, "Br–Zn": {"length_Å": 2.551, "range_Å": [2.49, 2.61], "ICOHP_eV": -1.32, "ICOBI": 0.21}}], "lowest_and_highest_added_atom_over_the_starting_top_Å": [-1.02, 0.59], "mean_distance_to_the_nearest_like_added_atom_Å": {"Br": 3.85}, "the_surface's_atoms": [{"atoms": "2 Ga, bonded to 1 Br of the added atoms", "rise_Å": 0.02, "Bader_charge_e": [1.9, 1.78], "change_of_Löwdin_charge_e": -0.24, "back_bonds_an_atom": {"before": 4.0, "kept": 3.0, "lost_in_the_exchange": 1.0}, "kept_back_bonds": {"to": "O", "length_Å": [1.882, 1.855], "ICOHP_eV": [-5.45, -5.74], "ICOBI": [0.581, 0.606]}}, {"atoms": "3 Zn, bonded to 1 Br of the added atoms", "rise_Å": 0.04, "Bader_charge_e": [1.29, 1.25], "change_of_Löwdin_charge_e": -0.03, "back_bonds_an_atom": {"before": 3.3, "kept": 2.7, "lost_in_the_exchange": 0.7, "new": {"O": 0.3}}, "kept_back_bonds": {"to": "O", "length_Å": [1.95, 1.949], "ICOHP_eV": [-1.87, -1.81], "ICOBI": [0.251, 0.237]}}, {"atoms": "1 Zn, bonded to 2 Br of the added atoms", "rise_Å": 0.58, "Bader_charge_e": [1.28, 1.21], "change_of_Löwdin_charge_e": -0.06, "back_bonds_an_atom": {"before": 3.0, "kept": 2.0, "lost_in_the_exchange": 1.0}, "kept_back_bonds": {"to": "O", "length_Å": [1.943, 1.899], "ICOHP_eV": [-1.93, -2.03], "ICOBI": [0.256, 0.262]}}], "broken_back_bonds_in_the_cell": 0}, "levels_eV": {"about": "The edges are the highest filled and lowest empty levels on the mesh, from the vacuum over the top face. The whole slab's are often states of its untreated back, so the upper half's take only levels with a third or more of their weight above about the starting slab's middle, and can jump by 1 eV or more as a level crosses that share. They are a thin slab's, which may be surface states, and aren't the bulk's ionisation energy or electron affinity.", "edges": {"r²SCAN+rVV10": {"before": {"whole_slab": [-7.22, -5.3], "upper_half": [-7.22, -5.3]}, "after": {"whole_slab": [-7.27, -5.48], "upper_half": [-7.27, -5.48]}}, "HSE06": {"before": {"whole_slab": [-8.01, -4.99], "upper_half": [-8.01, -4.99]}, "after": {"whole_slab": [-8.06, -5.21], "upper_half": [-8.06, -5.21]}}}, "rise_of_the_vacuum_level_over_the_held_atoms'_potential": {"r²SCAN+rVV10": 0.26, "RPBE": 0.28, "rev-vdW-DF2": 0.2, "HSE06": 0.28}}, "other_structures": {"others_that_r²SCAN+rVV10_relaxed_to_within_0.01_to_0.2_eV_a_cell": 5, "some_with_other_sites_or_bonds (which needn't be the next lowest)": [{"r²SCAN+rVV10_energy_above_this_one_eV_a_cell": 0.02, "added_atoms": "3 Br bonded to 1 Ga; 1 Br bonded to 1 In and 1 Zn. Broken bonds of the surface's own: 1. New ones: 2."}]}, "structure": {"about": "Relaxed in r²SCAN+rVV10, in Cartesian Å, and without its 64 deepest atoms.", "cell": [[10.829, 0.0, 0.0], [0.318, 10.751, 0.0], [0.0, 0.0, 31.0]], "added": ["Br 10.13 10.14 13.94", "Br 6.75 5.98 13.65", "Br 6.02 9.78 13.45", "Br 2.70 8.55 12.33"], "others": ["O 0.54 3.90 13.32", "O 10.25 6.76 12.68", "O 3.93 3.30 12.43", "Zn 10.92 8.45 12.41", "In 1.98 3.05 12.22", "Ga 8.43 6.49 12.22", "Ga 10.84 5.09 12.11", "Zn 9.15 0.27 11.81", "Ga 6.96 9.25 11.45", "O 9.06 4.93 11.44", "O 9.58 2.05 11.38", "O 8.09 7.83 11.02", "Ga 8.34 3.34 10.97", "Zn 1.75 10.39 10.95", "O 6.60 2.90 10.95", "O 1.52 1.50 10.89", "Ga 4.75 3.27 10.87", "O 10.76 9.60 10.83", "O 7.89 10.68 10.80", "O 1.28 4.70 10.77", "Zn 4.01 8.67 10.15", "O 5.87 8.65 10.07", "O 4.43 1.68 9.87", "O 4.32 4.57 9.61", "In 10.71 2.08 9.59", "In 6.52 1.27 9.58", "O 2.92 10.21 9.35"]}, "run_times": ["r²SCAN+rVV10 relaxation of the starting surface in our DFT code, with other functionals' single points (93 atoms): 1,005 s on 16 vCPUs (Intel Xeon).", "r²SCAN+rVV10 relaxations of a gas in our DFT code, with other functionals' single points, 6 runs (2 to 4 atoms): 138 to 800 s each on 8 vCPUs (AMD EPYC, Intel Xeon).", "relaxations with the treatment undone, on the learned potential PET-MAD-S (1.6): 123 s on 16 vCPUs (Intel Xeon 6975P-C).", "HSE06 single points in our DFT code, from r²SCAN+rVV10's states (93 atoms): 36 s on one H200.", "basin hopping on the learned potentials PET-MAD-XS and PET-MAD-S (1.6), 2 runs (95 atoms): 604 to 830 s each on 16 vCPUs (AMD EPYC).", "random changes to structures, with no calculation: 6 s on 4 vCPUs (Intel Xeon).", "relaxations with a learned potential, and not DFT, 2 runs (95 atoms): 2 to 13 s each on one shared H100.", "r²SCAN+rVV10 relaxations of a coverage's candidates in our DFT code, with other functionals' single points (95 atoms): 4,091 s on 16 vCPUs (Intel Xeon).", "r²SCAN+rVV10 relaxations of the surfaces that products leave behind, in our DFT code, with other functionals' single points (91 atoms): 1,913 s on 16 vCPUs (Intel Xeon).", "HSE06 single points in our DFT code, from r²SCAN+rVV10's states (95 atoms): 3,660 s on 32 vCPUs (AMD EPYC 9755)."]}